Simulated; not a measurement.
{"formula": "VFe3Al2", "space_group": "Cmmm", "property": "electric field gradients and quadrupole couplings", "method": {"name": "r²SCAN", "program": "dft", "known_error": "In our tests on 74 crystals, none a known magnet or with a U, 83 quadrupole couplings lay typically 10% from the measured ones, but small ones can be far off, and in four salts with nearly degenerate d orbitals Fe's Mössbauer splittings were mostly 1.6 to 3 times too large."}, "notes": ["The gradients are for atoms at rest. Vzz is the tensor's principal value of largest size. A coupling is the size of eQVzz/h, for the isotope's tabulated quadrupole moment Q (Stone, IAEA, INDC(NDS)-0833, 2021). A site's number counts its element's sites in the structure's order.", "The gradients are those of the magnetic state, whose order, uneven filling of the orbitals or slight distortion can give a site a gradient or an asymmetry that the structure's symmetry forbids. Where it makes a site's atoms differ, the largest is given. An NQR line leaves out the hyperfine field of that order, which would split it.", "The remaining notes are on the crystal's structure and ground state.", "r²SCAN puts the magnetic metals Cr, Fe and Co too low in energy beside many of their compounds, so one that has been made can seem unstable, most of all where that element is among its competing phases.", "r²SCAN can give a metal moments that are too large, or that the real one lacks, and can choose the wrong order."], "caution": "Some of these results are doubtful; see the notes after them.", "structure": {"cell": {"a": 4.087, "b": 12.326, "c": 5.701}, "sites": [["V", "4i", 0, 0.1623, 0], ["Fe", "4k", 0, 0, 0.2471], ["Fe", "8n", 0, 0.3301, 0.2401], ["Al", "2b", 0.5, 0, 0], ["Al", "2c", 0.5, 0, 0.5], ["Al", "4j", 0, 0.1658, 0.5]], "relaxed_in": "r²SCAN", "starting_structure": "a calculated one from the Alexandria database"}, "values": {"sites": {"V": {"Vzz_1e21_V_per_m2": -1.17, "asymmetry": 0.15, "isotope": "51V", "quadrupole_coupling_size_MHz": 1.48, "highest_NQR_line_MHz": 0.316}, "Fe1": {"Vzz_1e21_V_per_m2": -0.64, "asymmetry": 0.66}, "Fe2": {"Vzz_1e21_V_per_m2": -1.62, "asymmetry": 0.47}, "Al1": {"Vzz_1e21_V_per_m2": 1.04, "asymmetry": 0.65, "Vzz_axis": "along c", "isotope": "27Al", "quadrupole_coupling_size_MHz": 3.68, "highest_NQR_line_MHz": 1.03}, "Al2": {"Vzz_1e21_V_per_m2": -0.73, "asymmetry": 0.36, "Vzz_axis": "along a", "isotope": "27Al", "quadrupole_coupling_size_MHz": 2.58, "highest_NQR_line_MHz": 0.755}, "Al3": {"Vzz_1e21_V_per_m2": -1.09, "asymmetry": 0.36, "Vzz_axis": "along c", "isotope": "27Al", "quadrupole_coupling_size_MHz": 3.88, "highest_NQR_line_MHz": 1.14}}}, "ground_state": {"method": "r²SCAN", "program": "dft", "energy_above_hull_meV_per_atom": 61, "magnetic_order": "antiferromagnetic", "kind_of_order_is_decided_in_this_method": false}, "notes_on_the_results": {"notes": ["By Löwdin's projections, Al1's p orbital along the axis of Vzz holds 0.80 electrons, and the two across it 0.93 each on average; Al2's p orbital along the axis of Vzz holds 0.84 electrons, and the two across it 0.82 each on average; Al3's p orbital along the axis of Vzz holds 0.96 electrons, and the two across it 0.83 each on average. These counts move charge from anions to cations, so they compare only between sites with like neighbours, and to about 0.03 electron. In our tests an imbalance of under 0.2 electron followed the gradient poorly.", "At V, Fe1 and Fe2, a coarser mesh of k-points may change the gradient by up to a quarter, or by 0.04 × 10²¹ V/m² where it is small.", "The remaining notes are on the crystal's structure and ground state.", "The magnetic order is undecided, since the lowest states are too close to rank with confidence.", "In its magnetic order, a distortion strains the crystal by up to 0.6%, which is averaged out in the structure that is given."]}, "run_times": {"this_property": ["r²SCAN single point with electric field gradients, 2 runs (24 atoms, spin-polarised): 86 s (288 k-points) and 3.1 min (640 k-points) on 16 vCPUs (AMD EPYC).", "r²SCAN single point (24 atoms, 288 k-points, spin-polarised): 97 s on 16 vCPUs (AMD EPYC).", "Together these used 99 vCPU-minutes."]}}